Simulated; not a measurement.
{"formula": "PdPtBi6", "space_group": "C2/m", "property": "Bader charges", "method": {"name": "r²SCAN+rVV10, with Bader's analysis of the density", "program": "our DFT code", "known_error": "In our tests on over 100 crystals, our DFT code's and VASP's mean charges of an element differed by 0.01 e in the median, and by about 0.3 e at most, in perchlorates, where our DFT code's match a calculation with all the electrons."}, "notes": ["Sites are numbered by element in the order of the structure's list, and are given only where an element's atoms differ by 0.05 e or more.", "A Bader charge is not an oxidation state: in a salt it's usually smaller, and in an alloy it also counts how the atoms share the space.", "Our own script averages the atoms' charges, and gives any maximum of the density on a bond between two like atoms of a non-metal or metalloid to those atoms.", "Electrons between the atoms, as in an electride, count as an atom's unless the density has a maximum there.", "The values leave out spin–orbit coupling."], "values": {"mean_charges_e": {"Pd": -0.52, "Pt": -0.86, "Bi": 0.23}, "charges_of_unlike_sites_e": {"Bi1": 0.15, "Bi2": 0.3, "Bi3": 0.23, "Bi4": 0.23}, "mean_basin_volumes_Å3": {"Pd": 21.3, "Pt": 24.8, "Bi": 31.7}}, "structure": {"cell": {"a": 13.892, "b": 9.832, "c": 9.841, "beta": 134.86}, "sites": [["Pd", "4e", 0.25, 0.25, 0], ["Pt", "4f", 0.25, 0.25, 0.5], ["Bi", "4i", 0.1596, 0, 0.8198], ["Bi", "4i", 0.1611, 0, 0.5072], ["Bi", "8j", 0.0002, 0.3428, 0.6608], ["Bi", "8j", 0.1571, 0.1607, 0.1575]], "relaxed_in": "r²SCAN+rVV10", "starting_structure": "a calculated one from the Alexandria database"}, "ground_state": {"method": "r²SCAN+rVV10", "program": "our DFT code", "energy_above_hull_meV_per_atom": 45, "magnetic_order": "none"}, "run_times": {"this_property": ["Our DFT code, r²SCAN+rVV10 single point with Bader charges (16 atoms, 192 k-points): 48 s on 16 vCPUs (Intel Xeon)."]}}